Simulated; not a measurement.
{"formula": "CsLaCl4", "space_group": "Pnma", "property": "electric field gradients and quadrupole couplings", "method": {"name": "r²SCAN+rVV10", "program": "dft", "known_error": "In our tests on 74 crystals, 83 quadrupole couplings of various elements lay typically 10% from the measured ones, and within 25% four times in five, though small ones can be far off."}, "notes": ["The gradients are for atoms at rest. Vzz is the tensor's principal value of largest size. A coupling is the size of eQVzz/h, for the isotope's tabulated quadrupole moment Q (Stone, IAEA, INDC(NDS)-0833, 2021). A site's number counts its element's sites in the structure's order.", "The remaining notes are on the crystal's structure and ground state.", "The gap of a halide in r²SCAN+rVV10 is typically 25 to 35% too narrow, by our tests."], "caution": "Some of these results are doubtful; see the notes after them.", "values": {"sites": {"Cs": {"Vzz_1e21_V_per_m2": -6.21, "asymmetry": 0.83, "isotope": "133Cs", "quadrupole_coupling_size_MHz": 0.515, "highest_NQR_line_MHz": 0.102}, "La": {"Vzz_1e21_V_per_m2": 3.63, "asymmetry": 0.81, "isotope": "139La", "quadrupole_coupling_size_MHz": 18.1, "highest_NQR_line_MHz": 3.6}, "Cl1": {"Vzz_1e21_V_per_m2": -4.57, "asymmetry": 0.79, "Vzz_axis": "at 77° to its shortest bond (to La)", "isotope": "35Cl", "quadrupole_coupling_size_MHz": 9.03, "highest_NQR_line_MHz": 4.96}, "Cl2": {"Vzz_1e21_V_per_m2": 5.26, "asymmetry": 0.42, "Vzz_axis": "towards a neighbouring La", "isotope": "35Cl", "quadrupole_coupling_size_MHz": 10.4, "highest_NQR_line_MHz": 5.34}, "Cl3": {"Vzz_1e21_V_per_m2": -6.56, "asymmetry": 0.23, "Vzz_axis": "at 90° to its shortest bond (to La)", "isotope": "35Cl", "quadrupole_coupling_size_MHz": 13.0, "highest_NQR_line_MHz": 6.53}, "Cl4": {"Vzz_1e21_V_per_m2": -3.16, "asymmetry": 0.4, "Vzz_axis": "at 71° to its shortest bond (to La)", "isotope": "35Cl", "quadrupole_coupling_size_MHz": 6.23, "highest_NQR_line_MHz": 3.2}}}, "structure": {"cell": {"a": 7.899, "b": 4.424, "c": 19.927}, "sites": [["Cs", "4c", 0.228, 0.25, 0.2015], ["La", "4c", 0.2493, 0.25, 0.944], ["Cl", "4c", 0.0049, 0.25, 0.059], ["Cl", "4c", 0.0959, 0.25, 0.8132], ["Cl", "4c", 0.107, 0.25, 0.3701], ["Cl", "4c", 0.141, 0.25, 0.5397]], "relaxed_in": "r²SCAN+rVV10", "starting_structure": "a calculated one from the Alexandria database"}, "ground_state": {"method": "r²SCAN+rVV10", "program": "dft", "energy_above_hull_meV_per_atom": 7, "magnetic_order": "none"}, "notes_on_the_results": {"notes": ["By Löwdin's projections, Cl1's p orbital along the axis of Vzz holds 1.84 electrons, and the two across it 1.79 each on average; Cl2's p orbital along the axis of Vzz holds 1.76 electrons, and the two across it 1.84 each on average; Cl3's p orbital along the axis of Vzz holds 1.87 electrons, and the two across it 1.77 each on average. These counts move charge from anions to cations, so they compare only between sites with like neighbours, and to about 0.03 electron. In our tests an imbalance of under 0.2 electron followed the gradient poorly.", "Where the asymmetry is near 1, Vzz's sign and axis say little."]}, "run_times": {"this_property": ["r²SCAN+rVV10 single point with electric field gradients (24 atoms, 56 k-points): 22 s on 16 vCPUs (Intel Xeon).", "r²SCAN+rVV10 single point (24 atoms, 56 k-points): 29 s on 16 vCPUs (Intel Xeon).", "Together these used 14 vCPU-minutes."]}}